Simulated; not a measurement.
{"formula": "AgMg2InSe4", "space_group": "Cm", "property": "point defect", "of": {"defect": "Ag vacancy"}, "method": {"name": "r²SCAN+rVV10 supercell at one k-point, searched from several starting structures in PBEsol, corrected for its size, and set against HSE06's band edges", "program": "VASP 6.6.1, with our DFT code for the band edges and the permittivity, and pydefect 0.10.1 for the correction"}, "notes": ["Charges from +1 to −1 were calculated, in a supercell of 48 atoms whose images lie 10.1 Å apart. There, at one mean-value k-point, away from Γ, VASP relaxed six defect structures with PBEsol, and then, with r²SCAN+rVV10, the best at each charge that the defect held. A relaxation stops, often at its first step in the second functional, once it is predicted to gain under 4 meV more in the first or 8 meV in the second, and that gain is counted. One that runs out of steps may have up to 50 meV left. The size correction (after Kumagai and Oba) uses a static permittivity of 8.3 to 9.8 by axis.", "The remaining notes are on the crystal's structure and ground state.", "r²SCAN+rVV10 puts Cu's and Ag's filled d levels too high, so such a compound's gap is typically 0.6 to 1.1 eV too narrow, and can close."], "caution": "Some of these results are doubtful; see the notes after them.", "values": {"host_band_gap_eV": 1.16, "stable_charges": [0, -1], "transition_levels": [{"charges": "0/-1", "above_valence_band_eV": 0.12, "below_conduction_band_eV": 1.04, "kind": "shallow acceptor"}], "formation_energy_with_fermi_level_at_valence_band_top_eV": {"0": 0.96, "-1": 1.08}, "formation_energy_with_fermi_level_in_mid_gap_eV": 0.5, "growth_for_these_energies": {"favours_the_defect": "most", "chemical_potentials_from_elements_at_0_K_eV": {"Ag": -0.24}, "in_equilibrium_with": ["the phases into which the crystal would decompose, in its place", "solid MgSe from the Materials Project", "solid AgInSe₂ from the Materials Project", "solid MgSe₂ from the Materials Project", "solid MgIn₂Se₄ from the Materials Project"]}, "opposite_growth": {"chemical_potentials_from_elements_at_0_K_eV": {"Ag": 0.0}, "in_equilibrium_with": ["the phases into which the crystal would decompose, in its place", "elemental Ag"], "adds_to_formation_energy_eV": 0.24}}, "structure": {"cell": {"a": 15.444, "b": 4.238, "c": 7.34, "beta": 117.11}, "sites": [["Ag", "2a", 0, 0, 0], ["Mg", "2a", 0.2277, 0, 0.5757], ["Mg", "2a", 0.7388, 0, 0.0929], ["In", "2a", 0.4761, 0, 0.52], ["Se", "2a", 0.1876, 0, 0.2022], ["Se", "2a", 0.413, 0, 0.7843], ["Se", "2a", 0.6687, 0, 0.6945], ["Se", "2a", 0.9296, 0, 0.2799]], "relaxed_in": "r²SCAN+rVV10", "starting_structure": "a calculated one, made by putting other elements into a structure from the Materials Project or the Crystallography Open Database and relaxing it with the learned potential PET-OMat"}, "ground_state": {"method": "r²SCAN+rVV10", "program": "our DFT code", "energy_above_hull_meV_per_atom": 36, "magnetic_order": "none"}, "notes_on_the_results": {"notes": ["Aligned by the mean electrostatic potential, HSE06's valence-band top lies 0.41 eV below r²SCAN+rVV10's, and its conduction-band bottom 0.19 eV above r²SCAN+rVV10's, whose gap is 0.57 eV with the supercell's settings. Unless it is said below, a deep level stays put while those edges move, so its depth changes by that edge's shift.", "The level (0/−1) is shallow: no deeper state of its hole was found by a search that began in PBEsol, and a hydrogen-like model with a calculated band mass of 0.74 free-electron masses binds it by roughly 0.12 eV.", "At a charge of −1, its 4 nearest Se (at first 2.58 to 2.73 Å away) move about 0.2 Å inwards.", "These energies put the crystal 36 meV per atom above its competing phases of other formulas, so it is taken as level with them, which narrows the chemical potentials' range or fixes them.", "With the Fermi level less than 0.08 eV below the conduction-band bottom its energy is below zero, so it would form until it had pushed the Fermi level back."], "on_the_method": {"known_error": "This sort of defect wasn't checked systematically, but donors' levels deeper than 0.1 eV were 0.4 eV from measured ones on average, and anion vacancies' 0.6 eV; formation energies were 0.5 eV off for Schottky and Frenkel pairs, nearly all in halides, and a like calculation of neutral oxygen vacancies was 0.8 eV off."}}, "run_times": {"this_property": ["Our DFT code, r²SCAN single point, 2 runs (8 atoms): 10 s (48 k-points) and 22 s (200 k-points) on 4 vCPUs (AMD EPYC).", "Our DFT code, r²SCAN single point with band energies (8 atoms, 120 k-points, bands at 146 k-points): 12 s on 16 vCPUs (AMD EPYC).", "Our DFT code, r²SCAN single point with band energies (8 atoms, 120 k-points, bands at 21 k-points): 20 s on 4 vCPUs (AMD EPYC).", "Our DFT code, HSE06 single point with band energies (8 atoms, 80 k-points, bands at 1 k-point): 86 s on 16 vCPUs (AMD EPYC).", "Our DFT code, r²SCAN single point with band energies (8 atoms, 108 k-points, bands at 4 k-points): 17 s on 4 vCPUs (AMD EPYC).", "Our DFT code, r²SCAN DFPT Γ-point phonons, permittivity and Born charges with their ground state (8 atoms, 200 k-points, further k-points of its own for the field's response): 2.0 min on 16 vCPUs (AMD EPYC).", "pydefect, finite-size charge corrections, 5 runs: 2 s each on 4 vCPUs (AMD EPYC), summing to 10 s.", "Its runs, timed or not, include those on the perfect crystal, and any on an element, but not those behind its hull of competing phases."]}}